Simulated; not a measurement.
{"formula": "Ba2TmNbO6", "space_group": "Fm-3m", "property": "point defect", "of": {"defect": "Ti on Nb's site"}, "method": {"name": "r²SCAN supercell at one k-point, searched from several starting structures in PBEsol, relaxed in VASP, given its energies by single points in our DFT code, corrected for its size, and set against HSE06's band edges", "program": "VASP 6.6.1 for the supercells' structures, with our DFT code for their energies, our DFT code for the band edges and the permittivity, and pydefect 0.10.1 for the correction", "known_error": "Twenty-four acceptors' levels were 0.26 eV from measured ones on average, and mostly too deep, and localised holes were up to 0.8 eV too deep; formation energies were 0.5 eV off for Schottky and Frenkel pairs, nearly all in halides, and a like calculation of neutral oxygen vacancies was 0.8 eV off. All those tests but the oxygen vacancies' had VASP's energies for the supercells, and not our DFT code's. The cells weren't relaxed again in our DFT code, which would usually change the energies only slightly. A capture's relaxation and emission peak are more sensitive to that."}, "notes": ["Aligned by the mean electrostatic potential, HSE06's valence-band top lies 0.72 eV below r²SCAN's, and its conduction-band bottom 0.32 eV above r²SCAN's, whose gap is 3.46 eV with the supercell's settings. The 4f electrons of Tm are held in the core, so any band edge, level or trapping that they would bring is left out. Unless it is said below, a deep level stays put while those edges move, so its depth changes by that edge's shift.", "Where Ti has a partly filled d or f shell, its levels are less sure, since r²SCAN misplaces such a shell.", "The remaining notes are on the crystal's structure and ground state.", "Tm is calculated as trivalent, with its 4f electrons held in the core, so their moment and levels are left out. Its PAW file is pslibrary's, regenerated with an added f projector that was set by agreement with VASP.", "Tm's empty 4f level may really lie below the conduction band, and narrow the gap.", "The gap in r²SCAN is usually too narrow, unless a real 4f level lies inside it."], "caution": "Some of these results are doubtful; see the notes after them.", "structure": {"cell": {"a": 8.396}, "sites": [["Ba", "8c", 0.25, 0.25, 0.25], ["Tm", "4a", 0, 0, 0], ["Nb", "4b", 0.5, 0.5, 0.5], ["O", "24e", 0.2622, 0, 0]], "relaxed_in": "r²SCAN", "starting_structure": "a calculated one from the Materials Project"}, "values": {"host_band_gap_eV": 4.5, "stable_charges": [1, 0, -1], "transition_levels": [{"charges": "+1/0", "above_valence_band_eV": null, "below_conduction_band_eV": null}, {"charges": "0/-1", "above_valence_band_eV": 0.94, "below_conduction_band_eV": 3.56, "kind": "hole localised at the defect"}], "formation_energy_with_fermi_level_at_valence_band_top_eV": {"+2": null, "+1": null, "0": 0.93, "-1": 1.86}, "formation_energy_with_fermi_level_in_mid_gap_eV": -0.38, "growth_for_these_energies": {"favours_the_defect": "most", "chemical_potentials_from_elements_at_0_K_eV": {"Ti": -8.88, "Nb": -9.73}, "in_equilibrium_with": ["O₂ gas at 1000 K and 1 bar", "solid Tm₂O₃ from the Materials Project", "solid Ba₂TiO₄ from the Materials Project"]}, "unpaired_electrons": {"+1": null, "0": 1, "-1": 0}, "capture_of_a_carrier": {"charge_before": 0, "captures": "electron", "zero_phonon_line_eV": 3.56, "relaxation_energy_eV": 1.19, "mean_phonon_energy_meV": 54, "huang_rhys_factor": 22.1, "classical_barrier_to_nonradiative_capture_eV": 1.19, "emission_peak_if_radiative_eV": 2.38, "emission_width_at_300_K_eV": 0.67}}, "ground_state": {"method": "r²SCAN", "program": "our DFT code", "energy_above_hull_meV_per_atom": 0, "magnetic_order_without_4f_moments": "none"}, "notes_on_the_results": {"notes": ["Charges from +3 to −1 were calculated, in a supercell of 60 atoms whose images lie 10.3 Å apart. There, at one mean-value k-point, away from Γ, VASP relaxed 16 defect structures with PBEsol, and then, with r²SCAN, the best at each charge that the defect held. A relaxation stops, often at its first step in the second functional, once it is predicted to gain under 4 meV more in the first or 8 meV in the second, and that gain is counted. One that runs out of steps may have up to 50 meV left. The size correction (after Kumagai and Oba) uses a static permittivity of 45.", "The formation energies and levels are from single points in our DFT code with r²SCAN, at the same k-point, on the structures that VASP relaxed: the perfect cell's and the defect's at charges of +2, +1, 0 and −1, and also as the trapped hole distorts it. The elements' energies are our DFT code's too, as the chemical potentials are. The structures, the spins, the orbitals that decide which states count and the relaxation that follows a capture are VASP's. So are r²SCAN's own gap and band edges above, and the energy by which the perfect crystal traps a carrier, which therefore compares only roughly with the energies here. Our DFT code holds the 4f electrons of Tm in the core too, with an f projector that was set by agreement with VASP.", "At the level (0/−1) the hole is localised on a pair of O that were 2.81 Å apart. Its energy is taken from the orbital that it empties, in the distorted cell with that orbital filled, since r²SCAN would spread it out, and moves with the valence-band top from r²SCAN to HSE06.", "At a charge of −1, it has 6 O at 1.99 Å, where Nb had 6 O at 2.00 Å. At a charge of +1, it has 6 O at 1.85 to 2.10 Å, where Nb had 6 O at 2.00 Å, and 2 O atoms have moved 0.7 Å off their sites, and two O have formed a bond of 1.52 Å. At a charge of 0 the defect has the localised hole. It is shared by two O, which close from 2.81 to 2.45 Å and hold 39% of its orbital each.", "At a charge of 0 the defect can capture an electron from the conduction-band bottom, which frees 3.56 eV. The atoms then move, by 2.9 amu^½ Å in mass-weighted distance, and give 1.19 eV to phonons, so the emission peaks at 2.38 eV. Of that relaxation, 0.38 eV is the correction for the cell's size, mostly for the ions' polarisation beyond it. The motion and its forces are only those within the cell. By the forces that set off that motion, the phonons' mean energy is 54 meV, and so the Huang–Rhys factor is 22. That makes the band 0.59 eV wide at half its height in the cold, and 0.67 eV at 300 K. The two states' parabolas cross 1.2 eV up, which is the classical barrier to capture without light. Any error in HSE06's gap passes into these energies. Stiff modes rule the phonons' mean energy, so the Huang–Rhys factor is a lower bound. This isn't the light of a transition within Ti's own d or f shells, which wasn't calculated. The electron is taken from its band's edge, though by this method it first traps itself in this crystal, by 0.18 eV, which would lower the zero-phonon line by as much. In our tests in GaN, this method's emission peaks were 0.15 to 0.9 eV too low.", "By this method a hole also traps itself in the perfect crystal, by 0.44 eV, so no more than the rest of its depth binds it to the defect.", "O₂ is taken as no richer than at 1000 K and 1 bar, and all else is at 0 K. With the Fermi level less than 2.63 eV below the conduction-band bottom its energy is below zero, so it would form until it had pushed the Fermi level back.", "At a charge of +2, where it isn't stable, the last carriers may be the band's own, which only so small a cell holds near the defect. The charge 0 is stable by only 0.05 eV, which is within this method's error, so it may not be stable at all. This Ti has no valence electron left to give once the defect's charge is −1, so at +1 the further holes are on the host's atoms. Only the nearest neighbours are listed, so longer bonds may be left out. In such a compound of Nb, HSE06's gap may be too wide as well as too narrow, and the levels' depths err with it. The edges' error also passes into the formation energies of charged states, and of those with a shallow or localised carrier.", "Another form of this crystal is 1 meV per atom lower, so this one may be unstable to a distortion that this supercell can't hold.", "With two or more holes, this defect may have a lower structure than the search found, since two O atoms can then bond, and not every pair was tried. So the values that this is likeliest to change aren't given, and the others are for the structures that were found."]}, "run_times": {"this_property": ["Our DFT code, r²SCAN single point (10 atoms, 4×4×4 k-mesh): 6 s on 4 vCPUs (AMD EPYC).", "Our DFT code, HSE06 single point (10 atoms, 4×4×4 k-mesh): 11 s on 16 vCPUs (AMD EPYC).", "Our DFT code, r²SCAN single point with band energies (10 atoms, 5×5×5 k-mesh, bands at 4 k-points): 5 s on 4 vCPUs (AMD EPYC).", "Our DFT code, r²SCAN DFPT Γ-point phonons, permittivity and Born charges with their ground state (10 atoms, 4×4×4 k-mesh, 4×4×4 k-mesh for the field's response in a reduced basis, 8×8×8 k-mesh for the sum of the electric susceptibility): 3.4 min on 4 vCPUs (AMD EPYC).", "pydefect, finite-size charge corrections, 23 runs: 2 to 3 s each on 4 vCPUs (AMD EPYC), summing to 57 s.", "Our DFT code, r²SCAN single point, 6 runs (60 atoms, 1 k-point): from 12 s (charged cell) to 33 s (spin-polarised) on 16 vCPUs (Intel Xeon), summing to 2.1 min.", "Our DFT code, r²SCAN single point with band energies (10 atoms, 5×5×5 k-mesh, bands at 16 k-points): 9 s on 16 vCPUs (Intel Xeon).", "Its runs, timed or not, include those on the perfect crystal, and any on an element, but not those behind its hull of competing phases."]}}